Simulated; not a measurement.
{"formula": "Tl5PaS5", "space_group": "C2/m", "property": "relaxed structure and formation energy", "method": {"name": "r²SCAN+rVV10", "program": "dft", "known_error": "On compounds of Pa to Cm in our tests, with or without rVV10, it missed over 50 measured formation enthalpies by 0.07 to 0.08 eV per atom and 147 volumes by 2.2% on average. Its competing phases and elements may have used any of our builds. Put on one zero, their energies agreed within 0.13 meV per atom in nine of ten, but about one magnetic run in fifty ended in another state."}, "notes": ["A learned potential took the relaxation's first steps, and DFT finished it. No distortion of lower symmetry was looked for, except any that an order of spins or orbitals brings, so the crystal may be unstable against one.", "The values with spin–orbit coupling rest on a further run, with no atom moved. All the others leave it out. With Pa to Cm we haven't tested the coupling's effect on the formation energy against measurement, and it can differ much between functionals and between programs.", "The hull is built from a list of measured and predicted phases of these elements, in the same method. Most of those were relaxed by a learned potential and then loosely by DFT, which in a few left the potential's cell as it was.", "In our tests the cohesive energies of Th to Cm missed by up to 1 eV per atom.", "Without spin–orbit coupling, which lowers free atoms of Tl, Pb, Bi and Po, the cohesive energy is too high.", "A label such as Tl1 counts that element's sites, in the structure's order.", "The formation energy is relative to hcp Tl, tetragonal Pa and orthorhombic S₈.", "Our list of phases has no other structure of this formula, so none was compared.", "Few compounds of Pa have been made, so a missing competing phase is likelier than usual.", "Protactinium has no stable isotope, so this crystal is radioactive.", "The gap in r²SCAN+rVV10 is typically 20 to 30% too narrow, by our tests.", "With spin–orbit coupling a gap in r²SCAN+rVV10 is usually too narrow, so it needn't be nearer the real one than the gap without."], "structure": {"cell": {"a": 13.668, "b": 5.731, "c": 8.911, "beta": 114.21}, "sites": [["Tl", "2a", 0, 0, 0], ["Tl", "4i", 0.2941, 0, 0.1932], ["Tl", "4i", 0.3552, 0, 0.7083], ["Pa", "2c", 0, 0, 0.5], ["S", "2d", 0, 0.5, 0.5], ["S", "4i", 0.1358, 0, 0.802], ["S", "4i", 0.1587, 0, 0.4073]], "relaxed_in": "r²SCAN+rVV10", "before_relaxation": {"source": "a calculated one from the Alexandria database", "space_group": "C2/m", "cell": {"a": 14.105, "b": 5.837, "c": 8.922, "beta": 113.51}, "sites": [["Tl", "2a", 0, 0, 0], ["Tl", "4i", 0.2991, 0, 0.1969], ["Tl", "4i", 0.3453, 0, 0.6967], ["Pa", "2c", 0, 0, 0.5], ["S", "2d", 0, 0.5, 0.5], ["S", "4i", 0.1341, 0, 0.799], ["S", "4i", 0.1513, 0, 0.3988]]}}, "values": {"formation_energy_eV_per_atom": -0.848, "energy_above_hull_meV_per_atom": 21, "cohesive_energy_eV_per_atom": 3.94, "band_gap_eV": 1.43, "gap_is_direct": false, "least_direct_gap_eV": 1.59, "density_g_per_cm3": 7.37, "volume_Å3_per_atom": 28.94, "magnetic_order": "none", "formation_energy_with_spin_orbit_eV_per_atom": -0.791, "band_gap_with_spin_orbit_eV": 1.32, "least_direct_gap_with_spin_orbit_eV": 1.4, "dimensions_of_bonding": 3, "is_polar": false, "nearest_neighbours_Å": {"Pa–S": 2.57, "Tl–S": 2.92}, "neighbours": {"Tl1": "4 S (2 at 3.04 and 2 at 3.38 Å) and 2 Tl at 3.67 Å", "Tl2": "5 S at 3.01 to 3.26 Å and 1 Tl at 3.67 Å", "Tl3": "5 S at 2.92 to 3.43 Å", "Pa": "6 S (2 at 2.57, 2 at 2.62 and 2 at 2.87 Å) [PaS₆ octahedron, uneven bonds]", "S1": "2 Pa at 2.87 Å and 4 Tl (2 at 3.01 and 2 at 3.22 Å)", "S2 and S3": "1 Pa at 2.57 to 2.62 Å and 5 Tl at 2.92 to 3.43 Å"}, "lowest_mixture_of_other_formulas": [{"formula": "Tl3PaS4", "space_group": "Cmmm", "share_of_atoms": 0.727, "formation_energy_eV_per_atom": -1.038, "structure_is_from": "OQMD"}, {"formula": "Tl2S", "space_group": "P3", "share_of_atoms": 0.273, "formation_energy_eV_per_atom": -0.418, "structure_is_from": "the Materials Project"}], "energy_above_that_mixture_meV_per_atom": 21}, "notes_on_the_results": {"notes": ["Through its 4 S, Tl1 shares edges with 2 Tl and 2 Pa, and corners with 12 Tl (Tl–S–Tl 73 to 161°). Through its 5 S, Tl2 shares edges with 6 Tl and 2 Pa, and corners with 7 Tl (Tl–S–Tl 90 to 180°) and 2 Pa. Through its 5 S, Tl3 shares edges with 5 Tl and 3 Pa, and corners with 9 Tl (Tl–S–Tl 73 to 180°). Through its 6 S, Pa shares edges with 12 Tl, and corners with 4 Tl and 2 Pa (Pa–S–Pa 180°).", "No moments survive from a start with parallel spins.", "The band gap is indirect, from the zone-boundary point k = (0.5, 0.5, 0) to a point near k = (0.19, 0.24, 0.09). The least direct gap lies at the zone-boundary point k = (0.5, 0.5, 0). Here k is in the reciprocal axes of the conventional cell."]}, "run_times": {"relaxation_and_ground_state": ["The learned potential PET-MAD, first guess at the structure, which DFT may not use (11 atoms): 16 s on 4 vCPUs (AMD EPYC).", "r²SCAN+rVV10 single point, 2 runs (11 atoms): 12 s (24 k-points) and 25 s (36 k-points, spin-polarised) on 4 vCPUs (Intel Xeon).", "r²SCAN+rVV10 relaxation, 2 runs (11 atoms): 14 s (36 k-points, 8 steps) and 27 s (135 k-points, 2 steps) on 16 vCPUs (Intel Xeon).", "r²SCAN+rVV10 single point with band energies, 2 runs (11 atoms, 36 k-points): 12 s (bands at 88 k-points) and 13 s (bands at 54 k-points) on 16 vCPUs (Intel Xeon).", "r²SCAN+rVV10 single point with band energies, 2 runs (11 atoms, 36 k-points, bands at 15 k-points): 18 to 19 s each on 4 vCPUs (Intel Xeon).", "r²SCAN+rVV10+SOC single point with band energies, 2 runs (11 atoms, 24 k-points): 16 s (with a search for the band edges over many further k-points) and 26 s (bands at 12 k-points) on 16 vCPUs (Intel Xeon).", "Together these used 35 vCPU-minutes."]}}